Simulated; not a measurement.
{"formula": "NbRh2Au", "space_group": "Pmmn", "property": "plasma frequency and Fermi velocity", "method": {"name": "r²SCAN", "program": "The DFT code and BoltzTraP2 26.3.1", "known_error": "In our tests on 28 metals, its plasma frequencies missed the measured ones by 13% in the median and were mostly too high, most of all in the magnets Fe and FeSn, at 1.7 and 2.6 times the measured."}, "notes": ["BoltzTraP2 interpolated the bands from 1870 irreducible k-points. The sums over the Fermi surface are at 300 K, without spin–orbit coupling. The plasma frequency is Drude's, unscreened. All electrons are taken to have one mean free path λ, which isn't calculated. Correlations that make electrons heavier are left out."], "structure": {"origin_choice": 2, "cell": {"a": 4.473, "b": 5.75, "c": 4.779}, "sites": [["Nb", "2a", 0.25, 0.25, 0.191], ["Rh", "4e", 0.25, 0.0037, 0.6773], ["Au", "2b", 0.25, 0.75, 0.1766]], "relaxed_in": "r²SCAN", "starting_structure": "a calculated one from the Alexandria database"}, "values": {"plasma_frequency_eV": 3.65, "rms_fermi_velocity_1e5_m_per_s": 3.61, "resistivity_times_mean_free_path_1e-16_ohm_m2": 14.7, "lowest_plasma_frequency_eV": 3.01, "highest_plasma_frequency_eV": 4.11, "resistivity_times_mean_free_path_along_best_axis_1e-16_ohm_m2": 11.4, "resistivity_times_mean_free_path_along_worst_axis_1e-16_ohm_m2": 20.9}, "ground_state": {"method": "r²SCAN", "program": "dft", "energy_above_hull_meV_per_atom": 28, "magnetic_order": "none"}, "notes_on_the_results": {"notes": ["The plasma frequency is 4.11 eV along a, 3.76 along b and 3.01 along c, with a root mean square of 3.65. On their own k-mesh, these sums have 0.60 states per eV and atom at the Fermi level.", "The resistivity times λ is 11.4 × 10⁻¹⁶ Ω m² along a, 14.7 along b and 20.9 along c, with a harmonic mean of 14.7."]}, "run_times": {"this_property": ["r²SCAN single point with band energies (8 atoms, 360 k-points, bands at 112 k-points): 17 s on 4 vCPUs (AMD EPYC).", "r²SCAN single point with band energies, 7 runs (8 atoms, 360 k-points): from 9 s (bands at 280 k-points) to 16 s (bands at 935 k-points) on 16 vCPUs (AMD EPYC), summing to 87 s.", "BoltzTraP2, band interpolation and Boltzmann transport, 4 runs (8 atoms): from 6 s (6 bands, 112 irreducible k-points) to 25 s (7 bands, 1,870 irreducible k-points) on 4 vCPUs (AMD EPYC), summing to 45 s.", "Together these used 27 vCPU-minutes."]}}